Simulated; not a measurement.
{"formula": "TlCaBr3", "space_group": "Cmcm", "property": "orbital make-up of the electronic states", "method": {"name": "r²SCAN+rVV10, with Löwdin's projections of the states", "program": "our DFT code", "known_error": "In our tests on 61 crystals, our DFT code and VASP agreed within 0.05 eV on a centre and 1 point on a share nine times in ten, but another choice of orbitals often changes a share by 10 to 60% of itself, and typically moves a centre by 0.1 eV, or by 0.3 for an early metal's d and 0.7 for a metal's p."}, "notes": ["Our DFT code projects the states on free atoms' orbitals, made orthogonal by Löwdin's method, and our own script averages over energy, so counts and shares are approximate.", "A shell's centre is the mean energy of the middle 80% of its filled states, over all its element's atoms, and its marks are the means around their 10% and 90% points. Its count includes its share of the bonds, so a formally empty shell has one too.", "Energies are from the valence-band top, and states are counted down to −17 eV. A shell may have gaps between its marks, so its centre is a mean and needn't be a level. Weight in a distant band can pull a mark far out, and the centre too.", "The shares of the highest filled and the lowest empty state are means over any states that are degenerate with them. Those within 0.3 eV can differ, since a flatter band nearby can outweigh that state.", "The rest of the states lies in shells that aren't named, such as most elements' outer s, or in no orbital, as between the atoms. Most metals' empty p shells aren't projected on, so their neighbours' counts and shares take in part of that weight.", "The empty d shell of Ca is projected on for the shares, and not for the counts.", "The d shell of Ca is wide enough to take in part of the neighbours' states, so its weight in the filled states can be too high.", "These states are calculated without spin–orbit coupling, which would split Br 4p and Tl 6p.", "The remaining notes are on the crystal's structure and ground state.", "Without spin–orbit coupling, the gap in r²SCAN+rVV10 of a halide of Tl or Pb is typically about 10% too narrow.", "With spin–orbit coupling a gap in r²SCAN+rVV10 is usually too narrow, so it needn't be nearer the real one than the gap without."], "structure": {"cell": {"a": 4.227, "b": 13.88, "c": 10.816}, "sites": [["Tl", "4c", 0, 0.2557, 0.25], ["Ca", "4a", 0, 0, 0], ["Br", "4c", 0, 0.9342, 0.25], ["Br", "8f", 0, 0.3628, 0.5492]], "relaxed_in": "r²SCAN+rVV10", "starting_structure": "a calculated one from the Materials Project"}, "values": {"filled_shells": {"Tl 6s": {"electrons_per_atom": 2.0, "centre_eV": -3.19, "lower_mark_eV": -4.4, "upper_mark_eV": -0.3}, "Tl 6p": {"electrons_per_atom": 0.8, "centre_eV": null, "lower_mark_eV": null, "upper_mark_eV": -1.2}, "Br 4p": {"electrons_per_atom": 5.6, "centre_eV": -1.5, "lower_mark_eV": -2.7, "upper_mark_eV": -0.6}}, "shares_within_0.3_eV_of_the_valence_band_top_percent": {"Br 4p": 73, "Tl 6s": 24, "Ca 3d": 2, "Tl 6p": 1, "the rest": 1}, "shares_within_0.3_eV_of_the_conduction_band_bottom_percent": {"Tl 6p": 66, "Ca 3d": 12, "Br 4p": 8, "the rest": 14}, "shares_of_the_highest_filled_state_percent": {"Br 4p": 69, "Tl 6s": 28, "Tl 6p": 2, "the rest": 1}, "shares_of_the_lowest_empty_state_percent": {"Tl 6p": 58, "Ca 3d": 18, "Br 4p": 2, "the rest": 22}}, "ground_state": {"method": "r²SCAN+rVV10", "program": "our DFT code", "energy_above_hull_meV_per_atom": 0, "magnetic_order": "none"}, "notes_on_the_results": {"notes": ["Part of Tl 6p lies far down, among the s bands, which pull its lower mark down to −13.7 eV, and can pull its centre too, which comes out at −4.03 eV, so neither is given as a value."]}, "run_times": {"this_property": ["Our DFT code, r²SCAN+rVV10 single point with density of states, 2 runs (10 atoms, 108 k-points, 980-point k-mesh for the density of states): 38 to 39 s each on 16 vCPUs (Intel Xeon).", "Of these, the runs added for the analysis of the shells (methods run: r²SCAN+rVV10) used 10 vCPU-minutes.", "Of these, the runs added for the analysis of the band edges (methods run: r²SCAN+rVV10) used 10 vCPU-minutes.", "A calculation may also rest on runs that weren't added for it."]}}